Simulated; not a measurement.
{"material": "amorphous SiO₂/largely crystalline HfO₂ with an oxide layer of B", "family": "dipole layers between amorphous silica and largely crystalline hafnia", "design": {"dopant": "B", "codopant": null, "share": 50}, "added_cations_1e14_per_cm2": {"B": 7.26}, "method": "Learned potentials made this structure. NEP89 quenched the two films, and PET-MAD relaxed them, and then, with every mass set to 25 u, melted the middle of the stack at 5000 K, held it at 3200 K for 4.5 ps, cooled it to 1400 K in 9 ps and then to 100 K, and relaxed it. r²SCAN at 500 eV (PAW, Γ point, dipole correction) then relaxed it for up to 12 steps, towards 0.12 eV/Å. Atoms tagged 0 stayed where the potentials put them, and those tagged 2 moved as one body. A threshold shift is the vacuum step of a blank, which is the same stack with a layer of HfO₂, less this stack's.", "check_against_measurements": "This method missed its check: for six elements, differences between mean shifts were 0.32 V off, where 0.25 was allowed and predicting no change gives 0.44. That supports a large change's direction, and not its size. The other quantities are unchecked. No measured shift was compared for B.", "limits": "There is no silicon channel, gate metal or fixed charge, and the layer was put at the interface by hand. The potentials have no explicit long-range electrostatics. PET-MAD's energies favour large dipoles more than r²SCAN's do, so it probably exaggerates differences between layers. The slab's free faces can set its gap.", "note": "This is one small glass. Its step scatters by about 0.8 V from glass to glass, so only the mean of many is a prediction. A state's shares are as the DFT code divides it among the atoms, and another division would give other shares.", "caution": "Some of these results are doubtful; see the notes after them.", "zero_of_the_shifts": "The blank only adds HfO₂ to HfO₂, which should shift nothing, yet its vacuum step lies 0.26 ± 0.05 V from that of the stack with no layer, for an unknown cause. So the zero of these shifts is unsure by about that much, and those from the blank were mostly more negative than the measured ones. This layer's mean shift is negative from the blank and positive from the stack with no layer, so the calculation doesn't show which way it moves a threshold.", "threshold_shift_of_all_cells_V": {"mean": -0.07, "standard_error": 0.08, "cells": 127, "mean_from_the_stack_with_no_layer": 0.189}, "r2SCAN": {"vacuum_step_hafnia_less_silica_eV": 1.056, "slab_gap_eV": 2.52, "highest_filled_state_shares": {"O": 0.96, "Si": 0.0, "Hf": 0.04, "B": 0.0}, "lowest_empty_state_shares": {"O": 0.56, "Si": 0.43, "Hf": 0.0, "B": 0.01}, "threshold_shift_V": -2.984, "largest_force_left_eV_per_angstrom": 0.116, "dopants": {"B": {"effective_coordination_number": 2.94, "oxygen_bond_angstrom": 1.369, "share_of_its_oxygens_on_Si": 0.18, "share_of_its_oxygens_on_Hf": 0.73}}, "Si_O_Si_bridges": 43, "oxygens_on_one_Si": 9, "O_O_bonds": 0}, "structure_from_the_learned_potentials": {"cell_angstrom": [10.5, 10.5, 29.0], "elements": "O O O O Si O O Si Si Si O O Si O O O O Si Si O O O O O Si Si O Si O O O O O Si Si Si O Si Si Si Si O O O O O O Si O O O O O O O O O O Si Si Si O O Si O O Si O O O Si O O O O O Hf O O Hf O O O O Hf O O O O O O O Hf O Hf O Hf O O Hf O O Hf Hf Hf Hf O Hf Hf O O Hf O O Hf O O O O O O Hf Hf O Hf O O O O O Hf Hf Hf O O Hf O Hf O O Hf O O O O B O B O O B B O B B O O O O O O B B O", "tags": "10110100000110001001000101100101011111111000110110010101111011101001000121111222212212211111221112221112111221121212212121112112121222221221122211111111111111111111", "positions_angstrom": [[2.426, 3.842, 11.638], [8.428, 9.501, 7.633], [3.239, 1.433, 11.168], [1.466, 2.596, 9.567], [6.46, 1.243, 6.156], [7.83, 5.806, 10.999], [7.334, 5.438, 5.873], [0.918, 10.482, 6.67], [5.293, 10.36, 8.401], [8.407, 6.592, 6.332], [3.147, 2.494, 6.239], [8.86, 3.163, 11.178], [7.334, 7.343, 11.301], [2.041, 4.934, 6.209], [6.105, 4.55, 8.123], [6.341, 0.931, 7.749], [5.189, 0.078, 9.988], [0.314, 2.493, 8.483], [7.405, 8.448, 8.328], [0.009, 7.943, 9.872], [0.814, 1.424, 7.393], [8.409, 8.034, 5.501], [5.873, 8.886, 7.94], [4.804, 5.108, 10.41], [0.693, 5.272, 7.077], [7.284, 7.837, 14.193], [8.047, 8.604, 15.439], [3.574, 0.929, 6.284], [9.287, 2.164, 8.876], [5.113, 2.631, 9.691], [3.861, 0.274, 7.76], [7.32, 6.27, 14.549], [2.281, 0.068, 5.772], [0.07, 9.387, 9.236], [2.293, 5.354, 12.19], [9.058, 4.789, 11.324], [5.696, 4.528, 12.931], [0.654, 6.399, 9.825], [9.056, 1.66, 10.455], [6.844, 0.609, 12.446], [0.072, 6.038, 13.801], [7.872, 6.982, 7.824], [10.147, 10.115, 5.722], [5.003, 0.852, 5.486], [7.952, 8.002, 12.681], [10.116, 5.222, 10.162], [0.218, 3.897, 7.742], [4.808, 1.477, 10.764], [1.737, 6.337, 11.001], [9.927, 5.966, 6.306], [1.153, 6.205, 8.305], [5.788, 7.074, 11.676], [7.592, 0.254, 5.496], [1.46, 5.25, 13.559], [3.555, 4.084, 8.25], [7.932, 0.734, 11.155], [3.673, 6.034, 12.594], [5.747, 1.763, 12.049], [1.974, 2.419, 11.066], [6.264, 4.364, 6.491], [5.09, 5.625, 11.931], [10.085, 0.142, 10.013], [9.55, 5.234, 12.798], [4.898, 4.13, 9.164], [0.654, 1.76, 11.752], [6.743, 2.852, 6.041], [3.355, 4.049, 6.624], [0.393, 1.49, 14.018], [0.94, 9.397, 7.874], [4.732, 4.597, 5.936], [8.635, 9.6, 6.023], [7.541, 8.314, 9.971], [4.628, 9.527, 21.698], [7.425, 10.373, 16.99], [4.85, 9.717, 18.589], [6.168, 4.736, 16.502], [8.174, 5.143, 15.855], [7.397, 0.78, 23.458], [2.099, 9.525, 21.492], [0.857, 2.527, 23.08], [7.396, 7.783, 23.47], [7.783, 3.441, 14.961], [7.396, 4.276, 23.464], [4.953, 4.281, 23.507], [7.604, 1.532, 15.635], [4.953, 7.775, 23.509], [4.632, 2.529, 21.693], [8.569, 7.94, 19.857], [5.988, 0.858, 19.625], [0.81, 4.1, 19.398], [3.358, 4.281, 19.892], [2.462, 5.505, 17.13], [6.102, 2.528, 23.087], [9.875, 9.526, 21.701], [7.275, 2.537, 19.356], [3.298, 7.381, 19.684], [9.667, 0.644, 18.009], [4.955, 0.78, 23.509], [7.348, 6.036, 21.509], [6.1, 9.527, 23.09], [3.889, 7.342, 16.617], [10.016, 5.871, 15.33], [1.804, 8.864, 14.131], [0.851, 6.028, 23.083], [2.146, 2.63, 19.258], [10.26, 7.406, 17.099], [9.742, 1.102, 15.966], [3.514, 7.777, 21.978], [6.096, 6.028, 23.09], [8.639, 6.11, 17.58], [0.382, 7.584, 13.503], [8.761, 7.779, 21.991], [8.131, 4.34, 19.82], [7.346, 9.529, 21.505], [7.534, 6.292, 19.413], [4.631, 6.029, 21.69], [10.209, 4.281, 23.511], [3.685, 4.239, 15.478], [2.15, 7.78, 23.456], [6.902, 8.213, 17.575], [9.877, 6.031, 21.697], [1.93, 5.698, 19.473], [7.076, 9.472, 19.399], [8.504, 0.652, 19.733], [3.517, 4.278, 21.975], [8.241, 2.254, 17.616], [2.71, 3.156, 17.38], [2.103, 2.53, 21.492], [6.086, 7.791, 19.927], [2.15, 4.274, 23.449], [4.704, 7.699, 18.429], [3.518, 0.778, 21.975], [8.764, 4.28, 21.99], [10.21, 0.779, 23.51], [9.879, 2.531, 21.697], [0.855, 9.525, 23.082], [0.657, 6.979, 18.657], [8.767, 0.779, 21.987], [2.15, 0.775, 23.446], [9.777, 9.204, 17.607], [5.475, 3.773, 14.801], [2.1, 6.034, 21.496], [10.208, 7.776, 23.514], [7.352, 2.533, 21.503], [3.691, 9.127, 13.534], [7.449, 9.045, 16.639], [1.132, 10.125, 12.714], [0.743, 0.888, 12.858], [3.579, 0.991, 19.72], [5.692, 5.766, 18.532], [2.682, 6.786, 16.509], [0.267, 0.734, 15.162], [5.675, 1.932, 15.336], [4.713, 0.406, 19.278], [5.042, 9.111, 13.423], [5.739, 3.389, 18.426], [1.083, 10.178, 15.412], [0.798, 1.266, 18.707], [5.816, 9.835, 12.512], [7.698, 0.738, 13.782], [1.62, 7.47, 15.945], [2.96, 4.23, 16.636], [5.794, 4.587, 17.836], [5.751, 8.322, 14.295]]}, "structure_after_r2SCAN": {"cell_angstrom": [10.5, 10.5, 29.0], "elements": "O O O O Si O O Si Si Si O O Si O O O O Si Si O O O O O Si Si O Si O O O O O Si Si Si O Si Si Si Si O O O O O O Si O O O O O O O O O O Si Si Si O O Si O O Si O O O Si O O O O O Hf O O Hf O O O O Hf O O O O O O O Hf O Hf O Hf O O Hf O O Hf Hf Hf Hf O Hf Hf O O Hf O O Hf O O O O O O Hf Hf O Hf O O O O O Hf Hf Hf O O Hf O Hf O O Hf O O O O B O B O O B B O B B O O O O O O B B O", "tags": "10110100000110001001000101100101011111111000110110010101111011101001000121111222212212211111221112221112111221121212212121112112121222221221122211111111111111111111", "positions_angstrom": [[2.46, 3.764, 11.639], [8.428, 9.501, 7.633], [3.212, 1.379, 11.141], [1.529, 2.633, 9.494], [6.46, 1.243, 6.156], [7.84, 5.842, 10.924], [7.334, 5.438, 5.873], [0.918, 10.482, 6.67], [5.293, 10.36, 8.401], [8.407, 6.592, 6.332], [3.147, 2.494, 6.239], [8.868, 3.213, 11.167], [7.364, 7.372, 11.275], [2.041, 4.934, 6.209], [6.105, 4.55, 8.123], [6.341, 0.931, 7.749], [5.185, 0.079, 9.981], [0.314, 2.493, 8.483], [7.405, 8.448, 8.328], [0.099, 7.925, 9.914], [0.814, 1.424, 7.393], [8.409, 8.034, 5.501], [5.873, 8.886, 7.94], [4.8, 5.166, 10.358], [0.693, 5.272, 7.077], [7.399, 7.871, 14.152], [8.215, 8.696, 15.306], [3.574, 0.929, 6.284], [9.287, 2.164, 8.876], [5.082, 2.641, 9.718], [3.861, 0.274, 7.76], [7.422, 6.314, 14.535], [2.281, 0.068, 5.772], [0.127, 9.358, 9.264], [2.36, 5.289, 12.17], [9.054, 4.826, 11.297], [5.858, 4.562, 12.789], [0.706, 6.375, 9.837], [9.163, 1.692, 10.497], [6.92, 0.641, 12.411], [0.148, 6.087, 13.695], [7.872, 6.982, 7.824], [10.147, 10.115, 5.722], [5.003, 0.852, 5.486], [8.036, 8.001, 12.624], [10.142, 5.227, 10.151], [0.218, 3.897, 7.742], [4.799, 1.462, 10.776], [1.85, 6.249, 10.941], [9.927, 5.966, 6.306], [1.153, 6.205, 8.305], [5.809, 7.125, 11.634], [7.592, 0.254, 5.496], [1.476, 5.188, 13.496], [3.555, 4.084, 8.25], [7.98, 0.792, 11.123], [3.734, 5.972, 12.591], [5.747, 1.746, 12.05], [1.969, 2.391, 11.0], [6.264, 4.364, 6.491], [5.151, 5.656, 11.875], [10.078, 0.113, 9.958], [9.565, 5.316, 12.743], [4.898, 4.13, 9.164], [0.54, 1.727, 11.538], [6.743, 2.852, 6.041], [3.355, 4.049, 6.624], [0.452, 1.5, 13.806], [0.94, 9.397, 7.874], [4.732, 4.597, 5.936], [8.635, 9.6, 6.023], [7.568, 8.348, 9.954], [4.878, 9.653, 21.538], [7.619, 10.467, 16.876], [5.056, 9.86, 18.412], [6.325, 4.786, 16.41], [8.336, 5.182, 15.814], [7.647, 0.907, 23.298], [2.349, 9.652, 21.332], [1.107, 2.654, 22.921], [7.646, 7.91, 23.31], [7.936, 3.524, 14.821], [7.646, 4.402, 23.304], [5.203, 4.408, 23.347], [7.746, 1.633, 15.56], [5.203, 7.902, 23.349], [4.882, 2.656, 21.533], [8.778, 8.05, 19.68], [6.214, 0.975, 19.478], [1.034, 4.232, 19.24], [3.584, 4.413, 19.703], [2.629, 5.601, 16.935], [6.352, 2.654, 22.927], [10.125, 9.653, 21.541], [7.497, 2.66, 19.233], [3.524, 7.509, 19.518], [9.892, 0.764, 17.871], [5.205, 0.906, 23.349], [7.598, 6.162, 21.349], [6.35, 9.653, 22.93], [4.039, 7.462, 16.477], [10.118, 5.998, 15.223], [1.928, 8.887, 13.979], [1.101, 6.154, 22.923], [2.368, 2.758, 19.112], [10.421, 7.512, 16.981], [9.904, 1.175, 15.814], [3.764, 7.904, 21.818], [6.346, 6.155, 22.93], [8.832, 6.205, 17.473], [0.544, 7.589, 13.3], [9.011, 7.906, 21.832], [8.34, 4.458, 19.652], [7.596, 9.655, 21.345], [7.712, 6.412, 19.288], [4.881, 6.156, 21.53], [10.459, 4.408, 23.352], [3.843, 4.336, 15.29], [2.4, 7.907, 23.296], [7.082, 8.3, 17.427], [10.127, 6.158, 21.537], [2.162, 5.827, 19.332], [7.296, 9.589, 19.275], [8.739, 0.794, 19.574], [3.767, 4.405, 21.815], [8.442, 2.402, 17.451], [2.906, 3.26, 17.211], [2.353, 2.656, 21.332], [6.279, 7.927, 19.784], [2.4, 4.401, 23.289], [4.912, 7.85, 18.265], [3.768, 0.904, 21.816], [9.014, 4.406, 21.83], [10.46, 0.906, 23.35], [10.129, 2.658, 21.538], [1.105, 9.652, 22.922], [0.914, 7.126, 18.474], [9.017, 0.905, 21.827], [2.4, 0.902, 23.286], [9.949, 9.324, 17.443], [5.653, 3.86, 14.7], [2.35, 6.16, 21.336], [10.458, 7.902, 23.354], [7.602, 2.66, 21.343], [3.814, 9.141, 13.407], [7.643, 9.14, 16.52], [1.187, 10.112, 12.508], [0.729, 0.84, 12.672], [3.809, 1.133, 19.551], [5.874, 5.888, 18.398], [2.85, 6.885, 16.343], [0.387, 0.778, 14.986], [5.825, 2.027, 15.246], [4.939, 0.539, 19.117], [5.168, 9.124, 13.348], [5.928, 3.495, 18.358], [1.223, 10.236, 15.215], [1.039, 1.382, 18.505], [5.946, 9.831, 12.432], [7.796, 0.775, 13.724], [1.781, 7.554, 15.745], [3.126, 4.333, 16.462], [5.956, 4.683, 17.755], [5.864, 8.361, 14.245]]}, "notes_on_the_results": {"known_limit": "The melt's height was fixed by an assumed volume for each oxide, mostly near its crystal's, so the added thickness largely repeats that input, and says little about which volumes suit a glass. Also, the blank's own HfO₂ opens about two Si–O–Si bridges a cell, and leaves about four more oxygens on one Si, so a gain in bridges against the blank needn't mean that a layer makes any. "}, "run_times": ["melt and quench of 2 cells with the learned potential PET-MAD, 64 runs (164 atoms): 2,351 to 4,803 s each on 4 vCPUs (AMD EPYC, Intel Xeon).", "r²SCAN relaxation, 128 runs (164 atoms): 96 to 655 s each on 16 vCPUs (AMD EPYC, Intel Xeon).", "HSE06 single point, 4 runs (164 atoms): 414 to 902 s each on 16 vCPUs (AMD EPYC, Intel Xeon)."]}